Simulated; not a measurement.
{"formula": "Rb3Fe(PO4)2", "space_group": "C2/m", "property": "magnetic ordering temperature, exchange couplings and magnons", "method": {"name": "r²SCAN+U (U = 2.5 eV on Fe) fit to collinear orders' energies, with a classical Monte Carlo", "program": "The DFT code and UppASD 6.0.2", "known_error": "On oxides and fluorides with a U it was mostly too low, and came within a quarter of the measured ordering temperature for 7 of 9 in our first test but only 1 of 11 in a second, where it gave 0.1 to 2 times the measured one, and it was far too high for a ferromagnetic iodide."}, "notes": ["These values belong to the calculated collinear order, which may well not be the real one, and another order would have others.", "The couplings are from the energies of collinear orders, with the relaxed crystal held. 10 runs were made, in cells of up to 28 atoms. The k-meshes have 24 to 36 points.", "The model leaves out anisotropy, which can hold a collinear order against a small gain.", "The Curie–Weiss temperature is much rougher than an ordering temperature, and can have the wrong sign where couplings compete.", "A coupling's neighbours are the number of such pairs that an atom of its first site has, on average.", "With the same couplings, quantum spins S would have mean-field and Curie–Weiss temperatures (S + 1)/S times as large as these classical ones.", "With a U the couplings and magnons may still be too strong. Classical spins order too low, which can hide that in the temperature.", "The remaining notes are on the crystal's structure and ground state.", "In our tests on oxides, the gap in r²SCAN with a U missed measured ones by 0.5 eV on average, and was about as often too wide as too narrow.", "r²SCAN+U can choose the wrong magnetic order, or give one to a crystal that really has none."], "caution": "Some of these results are doubtful; see the notes after them.", "values": {"neel_temperature_K": null, "mean_field_temperature_K": null, "curie_weiss_temperature_K": -40, "model_keeps_the_order": false, "magnon_bandwidth_meV": null, "mean_spins_with_what_they_induce_μB": {"Fe": 5.0}, "chief_couplings": [{"pair": "Fe–Fe", "distance_Å": 5.4, "neighbours": 4, "spins": "half opposed", "J_meV": -1.74}, {"pair": "Fe–Fe", "distance_Å": 5.45, "neighbours": 2, "spins": "opposed", "J_meV": -1.75}]}, "structure": {"cell": {"a": 9.325, "b": 5.446, "c": 8.044, "beta": 90.48}, "sites": [["Rb", "2a", 0, 0, 0], ["Rb", "4i", 0.3435, 0, 0.7641], ["Fe", "2c", 0, 0, 0.5], ["P", "4i", 0.3253, 0, 0.297], ["O", "4i", 0.1619, 0, 0.3342], ["O", "4i", 0.3425, 0, 0.1087], ["O", "8j", 0.1039, 0.2666, 0.6301]], "relaxed_in": "r²SCAN+U (U = 2.5 eV on Fe)", "starting_structure": "a calculated one, made by putting other elements into a structure from the Materials Project or the Crystallography Open Database and relaxing it with the learned potential PET-OMat"}, "ground_state": {"method": "r²SCAN+U", "program": "dft", "energy_above_hull_meV_per_atom": 0, "magnetic_order": "antiferromagnetic"}, "notes_on_the_results": {"notes": ["They are fitted to E = −Σ J e·e over pairs of unit vectors, so a positive J favours parallel spins. There are 3 couplings, out to 8.0 Å, which take in those of longer bonds. Of the couplings, 1 is too small to tell from none, and taken as none. The fit misses the energies by 0.01 meV per spin, where those energies span 7.0 meV per spin.", "All of one atom's couplings add up to: Fe +3.51 meV. In such a sum each counts as positive where it favours this order. In the model, parallel spins lie 7.0 meV per spin above this order, with the structure held.", "Cooled in UppASD, the model ends in a spiral or canted state, 0.86 meV per spin below this order. That gain is 32.9% of the cooled state's energy. In that state the Fe–Fe pairs at 5.40 Å that are parallel in this order have a mean cosine of −0.50, and the Fe–Fe pairs at 5.45 Å that are opposed in this order have a mean cosine of −0.50.", "In a classical Monte Carlo (UppASD) the cooled state orders at 6.3 K, against 20 K in mean field. Since that state isn't the collinear order that was calculated, neither of its temperatures is given as a value. In one direction its order has next to no stiffness, since its layers or chains are hardly coupled or since couplings cancel, and a lone layer or chain of such spins never quite orders. So the Monte Carlo's figure is only an estimate: the temperature at which the order spreads across the finite sample that was simulated, or across one of its layers. Whether and where the real crystal orders would depend on its anisotropy and on quantum fluctuations, which are left out."]}, "run_times": {"this_property": ["r²SCAN+U single point, 10 runs (28 atoms, spin-polarised): from 7 s to 26 s (both of those: 24 k-points) on 16 vCPUs (Intel Xeon), summing to 2.5 min.", "UppASD, classical Heisenberg Monte Carlo temperature scan with the model's ground state (2 spins and 6 couplings per cell, supercells of some thousands of spins): 58 s on 16 vCPUs (AMD EPYC).", "Together these used 55 vCPU-minutes."]}}